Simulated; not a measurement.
{"formula": "Pb3I4Br2", "space_group": "R-3m", "property": "orbital make-up of the electronic states", "method": {"name": "r²SCAN+rVV10, with Löwdin's projections of the states", "program": "our DFT code", "known_error": "In our tests on 61 crystals, our DFT code and VASP agreed within 0.05 eV on a centre and 1 point on a share nine times in ten, but another choice of orbitals often changes a share by 10 to 60% of itself, and typically moves a centre by 0.1 eV, or by 0.3 for an early metal's d and 0.7 for a metal's p."}, "notes": ["Our DFT code projects the states on free atoms' orbitals, made orthogonal by Löwdin's method, and our own script averages over energy, so counts and shares are approximate.", "A shell's centre is the mean energy of the middle 80% of its filled states, over all its element's atoms, and its marks are the means around their 10% and 90% points. Its count includes its share of the bonds, so a formally empty shell has one too.", "Energies are from the valence-band top, and states are counted down to −17 eV. A shell may have gaps between its marks, so its centre is a mean and needn't be a level. Weight in a distant band can pull a mark far out, and the centre too.", "The shares of the highest filled and the lowest empty state are means over any states that are degenerate with them. Those within 0.3 eV can differ, since a flatter band nearby can outweigh that state.", "The rest of the states lies in shells that aren't named, such as most elements' outer s, or in no orbital, as between the atoms.", "These states are calculated without spin–orbit coupling, which would split Br 4p, I 5p and Pb 6p.", "The remaining notes are on the crystal's structure and ground state.", "Without spin–orbit coupling, the gap in r²SCAN+rVV10 of a halide of Tl or Pb is typically about 10% too narrow.", "With spin–orbit coupling a gap in r²SCAN+rVV10 is usually too narrow, so it needn't be nearer the real one than the gap without."], "values": {"filled_shells": {"Pb 6s": {"electrons_per_atom": 2.0, "centre_eV": -6.83, "lower_mark_eV": -8.3, "upper_mark_eV": -1.1}, "Pb 6p": {"electrons_per_atom": 1.5, "centre_eV": null, "lower_mark_eV": null, "upper_mark_eV": -1.4}, "I 5p": {"electrons_per_atom": 5.3, "centre_eV": -1.45, "lower_mark_eV": -3.1, "upper_mark_eV": -0.5}, "Br 4p": {"electrons_per_atom": 5.4, "centre_eV": -2.12, "lower_mark_eV": -3.5, "upper_mark_eV": -0.8}}, "shares_within_0.3_eV_of_the_valence_band_top_percent": {"I 5p": 80, "Pb 6s": 14, "Br 4p": 4, "Pb 6p": 1, "the rest": 1}, "shares_within_0.3_eV_of_the_conduction_band_bottom_percent": {"Pb 6p": 80, "I 5p": 6, "Br 4p": 1, "the rest": 13}, "shares_of_the_highest_filled_state_percent": {"I 5p": 82, "Pb 6s": 15, "Br 4p": 3, "Pb 6p": 1, "the rest": 1}, "shares_of_the_lowest_empty_state_percent": {"Pb 6p": 83, "I 5p": 2, "the rest": 15}}, "structure": {"cell": {"a": 4.515, "c": 60.989}, "sites": [["Pb", "3a", 0, 0, 0], ["Pb", "6c", 0, 0, 0.4414], ["I", "6c", 0, 0, 0.1938], ["I", "6c", 0, 0, 0.3021], ["Br", "6c", 0, 0, 0.0821]], "relaxed_in": "r²SCAN+rVV10", "starting_structure": "a calculated one, made by putting other elements into a structure from the Materials Project or the Crystallography Open Database and relaxing it with the learned potential PET-OMat"}, "ground_state": {"method": "r²SCAN+rVV10", "program": "our DFT code", "energy_above_hull_meV_per_atom": 16, "magnetic_order": "none"}, "notes_on_the_results": {"notes": ["Part of Pb 6p lies far down, among the s bands, which pull its lower mark down to −11.9 eV, and can pull its centre too, which comes out at −3.35 eV, so neither is given as a value."]}, "run_times": {"this_property": ["Our DFT code, r²SCAN+rVV10 single point with density of states (9 atoms, 7×7×7 k-mesh, 14×14×14 k-mesh for the density of states): 73 s on 16 vCPUs (Intel Xeon)."]}}